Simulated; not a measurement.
{"formula": "Nb2NiRh2", "space_group": "C2/m", "property": "plasma frequency and Fermi velocity", "method": {"name": "r²SCAN", "program": "The DFT code and BoltzTraP2 26.3.1", "known_error": "In our tests on 28 metals, its plasma frequencies missed the measured ones by 13% in the median and were mostly too high, most of all in the magnets Fe and FeSn, at 1.7 and 2.6 times the measured."}, "notes": ["BoltzTraP2 interpolated the bands from 2120 irreducible k-points. The sums over the Fermi surface are at 300 K, without spin–orbit coupling. The plasma frequency is Drude's, unscreened. All electrons are taken to have one mean free path λ, which isn't calculated. Correlations that make electrons heavier are left out."], "values": {"plasma_frequency_eV": 4.39, "rms_fermi_velocity_1e5_m_per_s": 3.59, "resistivity_times_mean_free_path_1e-16_ohm_m2": 9.99, "lowest_plasma_frequency_eV": 4.1, "highest_plasma_frequency_eV": 4.65, "resistivity_times_mean_free_path_along_best_axis_1e-16_ohm_m2": 8.89, "resistivity_times_mean_free_path_along_worst_axis_1e-16_ohm_m2": 11.6}, "structure": {"cell": {"a": 8.564, "b": 3.877, "c": 6.121, "beta": 133.35}, "sites": [["Nb", "4i", 0.4224, 0, 0.6425], ["Ni", "2a", 0, 0, 0], ["Rh", "4i", 0.2027, 0, 0.7971]], "relaxed_in": "r²SCAN", "starting_structure": "a calculated one from the Alexandria database"}, "ground_state": {"method": "r²SCAN", "program": "dft", "energy_above_hull_meV_per_atom": 81, "magnetic_order": "none"}, "notes_on_the_results": {"notes": ["The plasma frequency is 4.65 eV at 15° from c, 4.41 along b and 4.10 at 15° from the normal to the bc plane, with a root mean square of 4.39. On their own k-mesh, these sums have 0.84 states per eV and atom at the Fermi level.", "The resistivity times λ is 8.89 × 10⁻¹⁶ Ω m² at 18° from a, 9.83 along b and 11.6 at 18° from the normal to the ab plane, with a harmonic mean of 9.99."]}, "run_times": {"this_property": ["r²SCAN single point with band energies, 3 runs (5 atoms, 640 k-points): from 23 s (bands at 320 k-points) to 28 s (bands at 295 k-points) on 4 vCPUs (Intel Xeon), summing to 75 s.", "r²SCAN single point with band energies, 3 runs (5 atoms, 640 k-points): from 11 s (bands at 779 k-points) to 18 s (bands at 1,060 k-points) on 16 vCPUs (Intel Xeon), summing to 46 s.", "BoltzTraP2, band interpolation and Boltzmann transport, 3 runs (5 atoms, 5 bands): from 4 s (295 irreducible k-points) to 19 s (2,120 irreducible k-points) on 4 vCPUs (AMD EPYC), summing to 28 s.", "Together these used 19 vCPU-minutes."]}}